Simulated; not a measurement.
{"material": "amorphous Ni₆₀Nb₄₀", "nominal_atomic_percent": {"Nb": 40, "Ni": 60}, "how_its_cells_were_made": "The learned potential PET-MAD-S 1.6 cooled 6 melts of about 100 atoms (starting temperature 1800 to 2200 K) at 14 to 18 K/ps, with its pressure corrected to DFT's, to 45% of their starting temperature, and then to 300 K in a few ps. VASP, in r²SCAN at one k-point, without spin, then relaxed each glass's atoms and volume at 0 K. So fast a quench leaves more disorder than a real glass has, and the composition may really crystallise or unmix.", "cells": 6, "density": {"method": "The volume that VASP's r²SCAN gave after the learned potential's quench.", "known_error": "Against 31 measured amorphous metals it was 3% high on average, and its root-mean-square error in a change was 9%.", "g_per_cm3": 8.89}, "resistivity": {"method": "Calculated by the Kubo–Greenwood formula, in r²SCAN without spin, by our plane-wave PAW DFT code, at 500 eV on a shifted 3×3×3 mesh. The formula's delta function is broadened to a half-width of 0.1 eV at 1/e of its height. The cells' conductivities are averaged over the axes and then over the cells. The structure is VASP's relaxed one, with no thermal motion, so the temperature enters only by the Fermi function. Spin–orbit coupling, localisation beyond the cell, and a real sample's impurities, voids and surfaces are left out.", "known_error": "It narrowly missed our bar on 93 measured amorphous metals with under 40% of Mn, Fe and Co. It was about 10% low on average, and the root-mean-square error of the logarithm was 26% (32% among films), against 53% for one constant. By a split made afterwards, the 71 that are based on transition metals give 21% against 28%, with 83% of clearly different pairs in the right order, where our bar is 85%. All ten that measure over 300 µΩ cm came out at 0.4 to 0.7 of that. Only one of the 93 held nitrogen, and none was a boride or phosphide of an early transition metal.", "numerical_tests": "In tests on other cells, a 4×4×4 mesh moved seven resistivities by −2 to +7%. In PBEsol, 200 atoms moved three glasses' by about 1%, and raised a better conductor's by 19%. Our own sum on VASP's matrix elements agreed within 3% in three cells, in r²SCAN and PBEsol.", "cautions": ["Some of these results are doubtful; see the notes after them."], "at_300_k_microohm_cm": 142.0, "its_standard_error_over_the_cells": 4.0, "by_cell_microohm_cm": {"1": 131.0, "2": 158.0, "3": 140.0, "4": 147.0, "5": 143.0, "6": 137.0}, "at_other_broadenings_microohm_cm": {"0.05 eV": 144.0, "0.2 eV": 139.0, "0.4 eV": 135.0}, "notes_on_the_results": {"cautions": ["In cells 2 and 4, the program found no broadening at which the conductivity is level at 300 K.", "Among the checked alloys that were calculated at 100 to 200 µΩ cm, one constant did as well as this method (22%), so a small difference from another such alloy may not be real."]}}, "thermal_conductivity": {"method": "The electrons' part is from the same Kubo–Greenwood sums, in r²SCAN without spin, by our plane-wave PAW DFT code. The vibrations' part is by the harmonic theory of Allen and Feldman, in r²SCAN without spin, by our plane-wave PAW DFT code. That relaxed the atoms of cells 1 and 2 again, and found the force constants by perturbation theory, at 500 eV and Γ with the levels smeared by 0.2 eV. They were interpolated to 4×4×4 wavevectors, and the theory's delta function was given a standard deviation of 0.57 to 0.58 meV. The structure is frozen at every temperature. Anharmonicity and the long free paths of sound waves are left out.", "known_error": "It failed our check on 17 totals from laboratories, with a root-mean-square error of the logarithm of 44%, against 42% for a guess from one resistivity for all. Without one paper's three Fe–Sn films, whose values are indirect, those are 27 and 39%. By a split made afterwards, the seven non-magnetic ones, all bulk glasses of Zr or Pd, give 9 and 15%, but are too few to judge by. The electrons' part has the resistivity's error. In five non-magnetic glasses the vibrations' part was 0.4 to 0.8 of what the measured total leaves after the Wiedemann–Franz law. Only room temperature was compared.", "total_at_300_k_w_per_m_k": 5.99, "electrons_part_at_300_k_w_per_m_k": 5.16, "their_lorenz_number_v2_per_k2": 2.45e-08, "vibrations_part_at_300_k_w_per_m_k": 0.84, "total_by_temperature_w_per_m_k": {"100 K": 2.33, "150 K": 3.31, "200 K": 4.23, "250 K": 5.12, "300 K": 5.99, "400 K": 7.75, "500 K": 9.51, "600 K": 11.3}}, "thermopower": {"method": "The same Kubo–Greenwood sums, in r²SCAN without spin, by our plane-wave PAW DFT code.", "known_error": "It isn't converged in the mesh or the broadening, and halving or doubling that flipped its sign in about a third of 270 alloys. In three papers' nine glasses, eight of them based on Ca or Ga, its sign was right, and its root-mean-square error was 4 µV/K, against 6 for guessing zero. It didn't follow their changes with composition.", "at_300_k_microvolt_per_k": -0.4, "its_standard_error_over_the_cells": 0.7, "at_other_broadenings_microvolt_per_k": {"0.05 eV": 0.7, "0.2 eV": 0.1}}, "density_of_states": {"method": "Our sums over the same levels, in r²SCAN without spin, by our plane-wave PAW DFT code, each broadened by exp(−x²/s²) with s = 0.15 eV, and counting both spins.", "known_error": "It wasn't checked against measurements. A measured Sommerfeld coefficient is larger than the bare one, by the electrons' coupling to vibrations and spins.", "at_the_fermi_level_per_ev_and_atom": 0.89, "bare_sommerfeld_coefficient_mj_per_k2_and_mole_of_atoms": 2.1, "by_depth_below_the_fermi_level_per_ev_and_atom": {"0.5 eV": 1.05, "1 eV": 1.42, "1.5 eV": 1.93, "2 eV": 1.97, "2.5 eV": 2.0, "3 eV": 2.09, "3.5 eV": 1.63, "4 eV": 1.22, "4.5 eV": 0.87, "5 eV": 0.54, "5.5 eV": 0.29, "6 eV": 0.16, "6.5 eV": 0.14, "7 eV": 0.1, "7.5 eV": 0.07, "8 eV": 0.06}}, "thermodynamics": {"method": "Our harmonic sums over the modes of cells 1 and 2, in r²SCAN without spin, by our plane-wave PAW DFT code, at constant volume and with no part for electrons or spins.", "known_error": "They weren't checked against measurements. They leave out anharmonicity, expansion, the glass transition and the configurational entropy.", "heat_capacity_j_per_g_k": {"100 K": 0.207, "150 K": 0.268, "200 K": 0.297, "250 K": 0.313, "300 K": 0.322, "400 K": 0.332, "500 K": 0.336, "600 K": 0.339}, "vibrational_entropy_at_300_k_j_per_k_and_mole_of_atoms": 32.1, "zero_point_energy_mev_per_atom": 33.1}, "run_times": ["r²SCAN ground state and Kubo–Greenwood sums in our DFT code, 6 runs (100 atoms): 287 to 318 s each on 16 vCPUs (AMD EPYC).", "r²SCAN relaxation, perturbation theory and Allen–Feldman sums in our DFT code, 2 runs (100 atoms): 906 to 976 s each on 16 vCPUs (AMD EPYC)."]}